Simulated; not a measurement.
{"formula": "NaErSe2", "space_group": "R-3m", "property": "surface energy and band edges", "of": {"face": "(1 0 -1 4)", "termination": "Se, with NaEr at 0.08 Å beneath it as cut"}, "method": {"name": "r²SCAN on a slab, with HSE06 for the band edges that are marked so", "program": "our DFT code", "known_error": "In our tests on ten faces, ionisation energies were on average 0.4 eV off in HSE06 and 0.8 in r²SCAN, and up to 1.1 and 1.7 too low (MgO), and seven faces' affinities 0.3 and 0.4 eV off on average, and up to 0.9 and 1.2; the surface energy is untested."}, "notes": ["The cut breaks 5.8 Er–Se (2.84 Å) and 5.8 Na–Se (3.01 Å) bonds per nm², for the two new faces together.", "The band edges leave out the 4f levels of Er, which may really lie in the gap and set the ionisation energy or the affinity.", "The slab is bare and stoichiometric. A learned potential (PET-OMat) chose its cut and starting positions, from which r²SCAN relaxed it, with its middle held. A reconstruction may have been missed.", "The remaining notes are on the crystal's structure and ground state.", "Er is calculated as trivalent, with its 4f electrons held in the core, so their moment and levels are left out. Its PAW file is pslibrary's, regenerated with an added f projector that was set by agreement with VASP.", "The gap in r²SCAN is usually too narrow, but the 4f levels that are left out, above all Pr's and Tb's, can really lie inside a wide gap, and make the real one narrower still."], "structure": {"cell": {"a": 4.087, "c": 20.746}, "sites": [["Na", "3a", 0, 0, 0], ["Er", "3b", 0, 0, 0.5], ["Se", "6c", 0, 0, 0.2429]], "relaxed_in": "r²SCAN", "starting_structure": "a calculated one from the Materials Project", "slab": {"atoms": 28, "thickness_A": 20.5, "surface_cell": {"a": 4.09, "b": 8.37, "gamma": 90.0}}}, "values": {"surface_energy_J_per_m2": 0.45, "ionisation_energy_eV": 5.24, "electron_affinity_eV": 2.94, "ionisation_energy_hse06_eV": 5.5, "electron_affinity_hse06_eV": 2.79, "gap_at_face_eV": 2.3, "tensile_surface_stress_averaged_over_directions_N_per_m": 0.7, "outer_atoms_move_out_from_slab_middle_A": {"Se": 0.08}}, "ground_state": {"method": "r²SCAN", "program": "our DFT code", "energy_above_hull_meV_per_atom": 0, "magnetic_order_without_4f_moments": "none"}, "run_times": {"this_property": ["The learned potential PET-OMat, first guess at the structure, which DFT may not use (4 atoms): 10 s on 4 vCPUs (AMD EPYC).", "The learned potential PET-OMat, screening and relaxations of candidate slabs, 3 runs (at most 128 atoms): from 18 s (1 face) to 2.2 min (13 faces) on 16 vCPUs (AMD EPYC), summing to 3.1 min.", "Our DFT code, r²SCAN relaxation in a fixed cell, 6 runs (cell with vacuum): from 12 s (16 atoms, 12 k-points, 5 steps) to 42 s (48 atoms, 6 k-points, 6 steps) on 16 vCPUs (AMD EPYC), summing to 2.0 min.", "Our DFT code, r²SCAN single point, 10 runs: from 8 s (4 atoms, 135 k-points) to 39 s (20 atoms, 15 k-points, cell with vacuum) on 4 vCPUs (AMD EPYC), summing to 3.7 min.", "Our DFT code, r²SCAN single point, 2 runs (9 k-points, cell with vacuum): 17 s (32 atoms) and 30 s (48 atoms) on 16 vCPUs (AMD EPYC).", "Our DFT code, r²SCAN single point with band energies, 3 runs (cell with vacuum): from 24 s (24 atoms, 15 k-points, bands at 26 k-points) to 53 s (48 atoms, 9 k-points, bands at 20 k-points) on 16 vCPUs (AMD EPYC), summing to 1.8 min.", "Our DFT code, r²SCAN single point with band energies, 2 runs (4 atoms, bands at 1 k-point): 5 s (108 k-points) and 5 s (64 k-points) on 4 vCPUs (AMD EPYC).", "Our DFT code, HSE06 single point, 4 runs: from 13 s (4 atoms, 108 k-points) to 21 min (32 atoms, 4 k-points, cell with vacuum) on 16 vCPUs (AMD EPYC), summing to 27 min.", "Together these used 9.6 vCPU-hours.", "These runs were for 3 cuts of its faces together."]}}